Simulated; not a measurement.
{"formula": "CaHf4Rh5", "space_group": "P4/mmm", "property": "plasma frequency and Fermi velocity", "method": {"name": "r²SCAN", "program": "The DFT code and BoltzTraP2 26.3.1", "known_error": "In our tests on 28 metals, its plasma frequencies missed the measured ones by 13% in the median and were mostly too high, most of all in the magnets Fe and FeSn, at 1.7 and 2.6 times the measured."}, "notes": ["BoltzTraP2 interpolated the bands from 304 irreducible k-points. The sums over the Fermi surface are at 300 K, without spin–orbit coupling. The plasma frequency is Drude's, unscreened. All electrons are taken to have one mean free path λ, which isn't calculated. Correlations that make electrons heavier are left out."], "values": {"plasma_frequency_eV": 4.42, "rms_fermi_velocity_1e5_m_per_s": 4.79, "resistivity_times_mean_free_path_1e-16_ohm_m2": 12.7, "lowest_plasma_frequency_eV": 3.74, "highest_plasma_frequency_eV": 4.73, "resistivity_times_mean_free_path_along_best_axis_1e-16_ohm_m2": 11.0, "resistivity_times_mean_free_path_along_worst_axis_1e-16_ohm_m2": 18.5}, "structure": {"cell": {"a": 3.25, "c": 17.067}, "sites": [["Ca", "1a", 0, 0, 0], ["Hf", "2g", 0, 0, 0.2093], ["Hf", "2g", 0, 0, 0.4041], ["Rh", "1d", 0.5, 0.5, 0.5], ["Rh", "2h", 0.5, 0.5, 0.1285], ["Rh", "2h", 0.5, 0.5, 0.3132]], "relaxed_in": "r²SCAN", "starting_structure": "a calculated one from the Alexandria database"}, "ground_state": {"method": "r²SCAN", "program": "dft", "energy_above_hull_meV_per_atom": 23, "magnetic_order": "none"}, "notes_on_the_results": {"notes": ["The plasma frequency is 4.73 eV in the ab plane and 3.74 along c, with a root mean square of 4.42. On their own k-mesh, these sums have 0.59 states per eV and atom at the Fermi level.", "The resistivity times λ is 11.0 × 10⁻¹⁶ Ω m² in the ab plane and 18.5 along c, with a harmonic mean of 12.7."]}, "run_times": {"this_property": ["r²SCAN single point with band energies (10 atoms, 288 k-points, bands at 56 k-points): 26 s on 4 vCPUs (AMD EPYC).", "r²SCAN single point with band energies, 4 runs (10 atoms, 288 k-points): from 12 s (bands at 128 k-points) to 28 s (bands at 320 k-points) on 16 vCPUs (AMD EPYC), summing to 85 s.", "BoltzTraP2, band interpolation and Boltzmann transport, 3 runs (10 atoms, 9 bands): from 5 s (56 irreducible k-points) to 7 s (304 irreducible k-points) on 4 vCPUs (AMD EPYC), summing to 18 s.", "Together these used 26 vCPU-minutes."]}}